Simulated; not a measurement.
{"fragment": "SiH3SiHSiH3", "formula": "Si3H7", "covered_by": "(EtCp)*, 3 in the cell, or 1.9 a nm²", "abbreviations": {"EtCp": "ethylcyclopentadienyl, C7H9"}, "face": "NiSi(111)", "about": "Part of a network of reactions for the thermal atomic layer deposition of NiSi on itself. The slab was cut from the crystal at rev-vdW-DF2's lattice (a = 5.156, b = 3.364, c = 5.600 Å), and is 8.2 Å thick, with its lowest 57% of atoms held and Ni and Si outermost. In rev-vdW-DF2 it had the lowest surface energy, by only 1 to 3%, of 39 endings of 9 low-index faces that aren't polar, each in its smallest cell, at chemical potentials midway between those of the film's equilibria with its two neighbouring solids. In rev-vdW-DF2's tests of this slab with Cl, CO and an adatom, a finer k-mesh than the energies' moved an energy of adsorption by up to 0.01 eV (0.8%), a wider cell (where the site was the same) by 0.009 eV (0.7%), and more held layers by 0.03 eV (2.3%), where the percentages are of those energies' mean size.", "method": "Plane-wave PAW DFT in our DFT code. rev-vdW-DF2 made the structures and vibrations, from starts that learned potentials proposed, and r²SCAN+rVV10, optB88-vdW and RPBE are single points on those structures. optB88-vdW is close kin to rev-vdW-DF2, so their agreement shows little. RPBE has no dispersion, so it binds large fragments too weakly, to the slab and to each other. A star marks what is adsorbed. Energies are electronic, with no zero-point energy unless they say so. PET-MAD ran with D3 dispersion. The slab is Ni56Si64, with its lowest 68 atoms held, in a cell of 1.54 nm² by 27.5 Å, with a dipole correction. Its k-mesh is 2×2 shifted for structures and 3×3 shifted for energies, which are extrapolated from a Gaussian smearing of 0.2 eV. Each energy had a search for lower electronic states. rev-vdW-DF2's also tested for a magnet, and the other methods have spin only where it found one. In a bond or a structure the slab's atoms are marked (s) and the layer's (l), and z is from the slab's highest atom under the layer alone. Atoms count as bonded within 1.22 times the sum of their covalent radii plus 0.1 Å, and hollows of different stacking aren't told apart. Wavenumbers are with the slab held still, so by the reduced mass the stretch of a bond to one of its atoms is too low, by up to about half where that atom is much the lighter. The layer is held still too, so the stretch of a heavy atom's bond to one of its light atoms can be several times too low. The layer's copies are spectators, and whatever the equation names is added to them. Every structure has that same count, which stay whole on the slab but are arranged anew, and its energy is taken against the layer alone, as its own search arranged it, which needn't be the lowest way. What is added can squeeze the spectators into the rest of a small cell, which can cost more than on a wide face at this coverage. Only a metal atom that is added, bare or in a complex, may bond to spectators, and not if one of its ligands is their like. Any other bond to one counts as another species, and so as another step. Whether such a layer would form, or last at a process's temperature, isn't tested here.", "the_layer_alone_in_rev-vdW-DF2": {"copies_by_their_bonds": {"C to 1 Si (×3)": 3}}, "known_errors": ["Against 9 binding energies of H, O and small molecules on Ru, Rh and Ir, derived from measurements, the mean absolute error was 0.33 eV (29% of the mean size) in rev-vdW-DF2, 0.49 (43%) in r²SCAN+rVV10, 0.33 (29%) in optB88-vdW and 0.29 (25%) in RPBE. In rev-vdW-DF2, all of them were too strong. RPBE's error is mostly that of NH₃ and two alkanes, which it binds too weakly or not at all. In rev-vdW-DF2, 7 differences between them of over 0.2 eV (0.61 on average) were 25% off, and 100% had the right sign. So rev-vdW-DF2 missed our pass mark (0.2 eV and 25%, with differences under 50% off and 85% right in sign). Trends between faces are barely tested. No measured case had a halogen, a precursor or a large ligand, or was on Mo or a compound.", "That check is of clean faces. Among spectators only two values were checked, water's binding among O on Ru and CO's barrier to burning among O on Rh (with 0.44 of a layer, against the measured 0.5), and the mean absolute error was 0.18 eV (20% of the mean size) in rev-vdW-DF2, 0.33 (37%) in r²SCAN+rVV10, 0.18 (21%) in optB88-vdW and 0.27 (30%) in RPBE. These are too few for a pass.", "A lower arrangement may exist. A fragment that is no step's reactant has seldom had such a start.", "Of 161 random states and tops on covered faces, a search twice as long from another seed found one lower by over 0.1 eV for 29 (18%), by 1.12 eV at most, and only a higher one for 25. It found one for 1 of the 2 that had none.", "In 14 random cases with no spin in the narrower cells, VASP's r²SCAN+rVV10 gave the saddles' heights over their two ends within 0.008 eV of this program's on average (1.0% of their mean size), and 0.04 eV at worst."], "search": "The learned potential PET-MAD relaxed 64 starts, and then 32 changes to the lowest. Some were set aside, as it bonded to a spectator (5 starts); it broke up (2 starts). Another learned potential relaxed the lowest again. DFT relaxed 4 of the proposed structures.", "reaction": "3 SiH4(g) → SiH3SiHSiH3* + 2.5 H2(g)", "its_energy_eV": {"covered": {"rev-vdW-DF2": -1.19, "r²SCAN+rVV10": -1.2, "optB88-vdW": -1.31, "RPBE": -0.14, "range": "1.17 eV, 122% of their mean size (0.12 eV without RPBE)", "signs": "agree"}, "clean": {"rev-vdW-DF2": -1.17, "r²SCAN+rVV10": -1.23, "optB88-vdW": -1.2, "RPBE": -0.31}}, "rise_from_the_clean_face_eV": {"rev-vdW-DF2": -0.02, "r²SCAN+rVV10": 0.03, "optB88-vdW": -0.11, "RPBE": 0.16, "range": "0.27 eV, of values near zero (0.14 eV without RPBE)", "signs": "differ, but only by RPBE's"}, "in_rev-vdW-DF2": {"bonded": "Si to 1 Si", "bonded_on_the_clean_face": "Si to 1 Si", "bonds_to_the_slab_Å": {"Si5–Si(s)": [2.37]}, "own_bonds_Å": {"Si1–H2": 1.5, "Si1–H3": 1.5, "Si1–H4": 1.5, "Si1–Si5": 2.36, "Si5–H6": 1.51, "Si5–Si7": 2.35, "Si7–H8": 1.5, "Si7–H9": 1.5, "Si7–H10": 1.5}, "bader_charge_e": -0.13, "bader_charges_e": {"Si1": 1.89, "Si5": 0.65, "Si7": 1.86}, "work_function_eV": {"the_layer_alone": 3.83, "with_it": 4.09}, "wavenumbers_cm-1": "52 64 70 90 107 123 147 152 233 399 413 421 475 484 531 637 678 824 847 897 907 912 914 2079 2101 2124 2129 2132 2138 2143", "to_the_nearest_spectators_Å": ["H6–H(l) 2.23", "H9–H(l) 2.37", "Si7–H(l) 3.07"], "structure_Å": "Si1 0.00 0.00 3.28; H2 -0.73 -1.28 3.01; H3 0.16 0.12 4.77; H4 -0.86 1.14 2.83; Si5 2.17 0.03 2.36; H6 2.76 1.33 2.84; Si7 3.35 -1.62 3.55; H8 2.98 -1.62 5.00; H9 3.06 -2.99 3.01; H10 4.83 -1.40 3.46; Si(s) 2.57 -0.28 0.05; H(l) 4.23 2.81 2.05; H(l) 3.65 -5.16 2.25; H(l) 5.44 -3.28 2.04"}, "notes": ["Some of the clean face's values are from a cell of another width."], "run_times": ["a search for a fragment's layers with the learned potential PET-MAD (200 atoms): 2,948 s on 16 vCPUs (AMD EPYC).", "anneals by molecular dynamics, and relaxations with a learned potential, and not DFT (168 atoms): 89 s on one shared H100.", "relaxations with a learned potential, and not DFT, 2 runs (168 to 178 atoms): 2 s each on one shared H100.", "rev-vdW-DF2 relaxation of a slab in our DFT code, 8 runs (168 to 178 atoms): 301 to 998 s each on 16 vCPUs (AMD EPYC, Intel Xeon).", "rev-vdW-DF2 single point on a slab in our DFT code, with a search for lower electronic states, 4 runs (168 to 178 atoms): 46 to 1,333 s each on 16 vCPUs (AMD EPYC, Intel Xeon).", "a search for a fragment's poses with the learned potential PET-MAD (130 atoms): 757 s on 16 vCPUs (AMD EPYC).", "a search for a fragment's poses among spectators with the learned potential PET-MAD (178 atoms): 800 s on 16 vCPUs (Intel Xeon).", "r²SCAN+rVV10 single point on a slab in our DFT code, with a search for lower electronic states, 2 runs (168 to 178 atoms): 475 to 655 s each on 16 vCPUs (AMD EPYC, Intel Xeon).", "optB88-vdW single point on a slab in our DFT code, with a search for lower electronic states, 2 runs (168 to 178 atoms): 127 to 131 s each on 16 vCPUs (AMD EPYC, Intel Xeon).", "RPBE single point on a slab in our DFT code, with a search for lower electronic states, 2 runs (168 to 178 atoms): 67 to 120 s each on 16 vCPUs (AMD EPYC).", "rev-vdW-DF2 force constants of an adsorbate by finite differences in our DFT code, 2 runs (178 atoms): 658 to 927 s each on 16 vCPUs (AMD EPYC)."]}